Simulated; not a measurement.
{"property": "formation energy and charge levels of a defect in a 2D semiconductor or insulator", "host": "monolayer WS₂ (2H)", "formula": "WS2", "defect": "the atoms of CF on a site of S", "symbol": "CF_S", "series": ["Groups on a site of S, in monolayer WS₂, with what is put in changing", "Monolayers with CF on the site of an anion, with the host changing"], "method": "Plane-wave PAW DFT in our DFT code, on a free-standing monolayer that repeats only in its plane, with no symmetry and no vibrations. r²SCAN+rVV10 made 66 rough relaxations in a cell of 48 sites at one k-point, from different sites, remade bonds, random moves and net spins, and from the lowest neutral shapes among 120 relaxations in the learned potential PET-MAD and in another. r²SCAN+rVV10 relaxed the lowest few at each charge in the main cell of 108 sites at Γ, and HSE06, which has no dispersion here, relaxed the lowest few of those, and each charge's shape at the next. r²SCAN+rVV10 also tried HSE06's lowest. rev-vdW-DF2 relaxed only r²SCAN+rVV10's lowest, or failing that HSE06's. Each of these three functionals has its own lattice, which is held. Forces were brought under 0.025 eV/Å. The charges from −2 to +2 were tried. The screened hybrid is a single point on HSE06's structure. It is r²SCAN with a share of exact exchange that follows the sheet's calculated screening, from 7% at short range to 100% at long range. Spin–orbit coupling is only in the values that name it, which are single points with any moment along the normal. Each listed charge's lowest state in the main cell was tested by our DFT code's search for lower electronic states. A charged cell is corrected to a lone defect by our own form of the dielectric-slab correction (after Komsa and others, Phys. Rev. X 4, 031044), with r²SCAN+rVV10's static polarisabilities and the far atoms' potentials.", "lab_check_and_known_error": "This kind missed its lab check for levels, sites and ionisation energies, and passed it for the type of doping. The levels were measured by tunnelling in Mo and W dichalcogenides on substrates, while these sheets are free, and are themselves uncertain by 0.1 to 0.35 eV. With spin–orbit shifts added, HSE06's one-electron levels missed 21 measured depths by 0.30 eV on average (14% of the gap, against a mark of 10%), mostly by being shallower, and ordered 87% of clearly different pairs rightly. Its charge transition levels missed 12 by 0.29 eV (15%), the screened hybrid's by 0.27 (14%), and both ordered only 55% rightly. HSE06 had the measured type of doping in 24 of 26 cases, and the site, shape or spin in 10 of 14, some of them measured on thicker crystals, and two hosts' ionisation energies missed by 3% on average. Before doubtful measurements were set aside those were 25 of 29, 10 of 15 and, for three hosts, 6%. No formation energy was checked against a measurement. In r²SCAN+rVV10, and mostly in Mo and W dichalcogenides, a cell about twice as large moved formation energies and levels by 0.02 eV on average (under 1% of the mean energy or gap), though a shallow carrier's can move by 0.2. In that functional VASP repeated 49 formation energies to 0.02 eV on average (0.7% of their mean size), and 99 levels to under 0.01 eV (0.3% of the gap). In 59 cases from across this kind, a search with three times the starts found an HSE06 state that was over 0.1 eV lower (4% of a typical gap) at 10 of 195 charges, by up to 0.85 eV, though at none in a Mo or W dichalcogenide.", "definitions": "A defect counts as named while its guests stay near their sites and no other atom leaves its own by most of a bond. Other defects of the same atoms, such as swaps, weren't searched in full. Charge transition levels are thermodynamic, between the lowest shapes and spins found at each charge, and include the weakly screened energy of charging a sheet in vacuum. Of the band gaps, only the screened hybrid's and G₀W₀'s have that energy too, so a level just beyond another method's edge (a negative depth) can be inside a free sheet's gap. The screened hybrid's depths can be a few tenths of an eV too large, as its gap is mostly wider than G₀W₀'s and lacks spin–orbit coupling. A substrate or a dielectric would narrow the gap, and make donors and acceptors shallower. A carrier spreads over the cell if its mean weight on the outer half of the atoms is over 60% of that on all. A charge that is only such a carrier isn't counted, and a method that doesn't hold a charge has no value for its levels. A defect that is positive at mid-gap acts as a donor, and one that is negative as an acceptor, while a neutral one may still be a deep trap. There two charges are given where a level lies within 0.1 eV, and a neutral defect's spread carrier counts as given up. The screening length is 2π times the in-plane polarisability. One-electron levels are Kohn–Sham eigenvalues above that method's valence band, aligned by the far atoms with no charge correction. They're among the ten bands on either side of the last filled one, less those that spread over the cell. Without spin or spin–orbit coupling each holds two electrons. HSE06's solid reservoirs have r²SCAN+rVV10's cells, which are scaled to its own minimum unless they hold layers, chains or molecules. In a limit that is rich in one of the host's elements, the monolayer sets the other's, and no further compound is considered. A method in which the monolayer is unstable against its elements has no such limits. Heights count from the bent sheet, and nearest atoms are in Å from the defect's middle, with z along the normal. Moments are Hirshfeld's. A small v is a vacancy.", "notes": ["At the charge +2, r²SCAN+rVV10 didn't hold a further hole at the defect.", "At the charge -2, r²SCAN+rVV10 didn't hold a further electron at the defect.", "In the screened hybrid the charge +1 is stable over less than 0.15 eV, which is within the method's error."], "host_values": {"lattice_constants_Å": {"HSE06": [3.159], "r²SCAN+rVV10": [3.17], "rev-vdW-DF2": [3.173]}, "bonds_in_HSE06_Å": {"W–S": [2.4]}, "band_gap_eV": {"HSE06": 2.36, "screened hybrid": 2.93, "r²SCAN+rVV10": 1.97, "rev-vdW-DF2": 1.86, "r²SCAN+rVV10 with spin–orbit coupling": 1.71, "G₀W₀ from r²SCAN, on HSE06's structure": 2.7}, "valence_band_from_the_vacuum_eV": {"HSE06": -6.11, "screened hybrid": -6.43, "r²SCAN+rVV10": -5.95, "rev-vdW-DF2": -5.93, "r²SCAN+rVV10 with spin–orbit coupling": -5.72}, "static_screening_length_in_r²SCAN+rVV10_Å": 37.7, "formation_energy_eV_per_formula_unit": {"HSE06": -2.74, "r²SCAN+rVV10": -2.55, "rev-vdW-DF2": -2.49}}, "formation_energy_when_neutral_eV": {"from graphite, F₂ gas and α-S": {"HSE06": 0.91, "r²SCAN+rVV10": 0.62, "rev-vdW-DF2": 0.6}, "on the two limits": "They are lower bounds, since a guest's own compounds with the host's elements may form first, which can raise them by several eV.", "W-rich, with C from graphite and F from F₂ gas": {"HSE06": -0.46, "r²SCAN+rVV10": -0.65, "rev-vdW-DF2": -0.65}, "S-rich, with C from graphite and F from F₂ gas": {"HSE06": 0.91, "r²SCAN+rVV10": 0.62, "rev-vdW-DF2": 0.6}}, "charge_with_the_Fermi_level_at_mid_gap": {"HSE06": "-1", "screened hybrid": "-1", "r²SCAN+rVV10": "-1", "rev-vdW-DF2": "-1"}, "charges_stable_within_the_gap": {"HSE06": [0, -1], "screened hybrid": [1, 0, -1]}, "charge_transition_levels": [{"transition": "(+1/0)", "caution": "Some of these results are doubtful; see the notes after them.", "from_the_vacuum_eV": {"HSE06": -6.34, "screened hybrid": -6.33, "r²SCAN+rVV10": -6.22, "rev-vdW-DF2": -6.2}, "above_the_valence_band_eV": {"HSE06": -0.22, "screened hybrid": 0.1, "r²SCAN+rVV10": -0.26, "rev-vdW-DF2": -0.27}, "below_the_conduction_band_eV": {"HSE06": 2.59, "screened hybrid": 2.83, "r²SCAN+rVV10": 2.24, "rev-vdW-DF2": 2.13}, "notes_on_the_results": {"caution": ["The defect overlaps its images, so this value depends on the cell's size. In r²SCAN+rVV10 it moves by -0.16 eV from Γ to the zone's boundary."]}}, {"transition": "(0/-1)", "caution": "Some of these results are doubtful; see the notes after them.", "from_the_vacuum_eV": {"HSE06": -5.45, "screened hybrid": -5.43, "r²SCAN+rVV10": -5.37, "rev-vdW-DF2": -5.38, "r²SCAN+rVV10 with spin–orbit coupling": -5.26}, "above_the_valence_band_eV": {"HSE06": 0.66, "screened hybrid": 1.0, "r²SCAN+rVV10": 0.58, "rev-vdW-DF2": 0.55, "r²SCAN+rVV10 with spin–orbit coupling": 0.46}, "below_the_conduction_band_eV": {"HSE06": 1.7, "screened hybrid": 1.93, "r²SCAN+rVV10": 1.39, "rev-vdW-DF2": 1.32, "r²SCAN+rVV10 with spin–orbit coupling": 1.25}, "notes_on_the_results": {"caution": ["In r²SCAN+rVV10 with spin–orbit coupling a carrier spreads over the cell, unlike in HSE06."]}}], "agreement_of_the_methods": "HSE06, r²SCAN+rVV10 and rev-vdW-DF2 agree on the sign of the formation energy from the elements, and span 0.31 eV, or 34% of the largest. HSE06, screened hybrid, r²SCAN+rVV10 and rev-vdW-DF2 agree on its charge at mid-gap. From the vacuum, the 4 functionals' (+1/0) levels span 0.14 eV, or 6% of HSE06's gap. From the vacuum, the 4 functionals' (0/-1) levels span 0.08 eV, or 3% of HSE06's gap.", "states": [{"charge": 1, "method": "HSE06", "net_spin_μB": 0, "structure": "One C lies 0.44 Å inwards and 0.11 Å sideways from a site of S, with 1 F at 1.34 Å and 3 W at 2.08, 2.12 and 2.24 Å. One F lies 0.90 Å outwards and 0.11 Å sideways from a site of S, with 1 C at 1.34 Å.", "Bader_charges_e": ["C -0.25", "F -0.68"], "one_electron_levels_in_the_gap_eV": {"HSE06": ["0.33: empty, 62% on W, 29% on S, 7% on C"]}, "charge_correction_eV": 0.72, "nearest_atoms": ["C 0.00 -0.01 1.07", "F 0.00 0.01 2.41", "W 0.13 -1.74 -0.07", "W -1.45 1.04 -0.07", "W 1.64 0.99 -0.09", "S 0.08 0.07 -1.66", "S -1.46 -2.63 1.52", "S -3.02 0.08 1.51", "S 3.18 0.07 1.50", "S 1.63 2.76 1.51", "S -1.47 2.79 1.53", "S 1.66 -2.64 1.53"]}, {"charge": 0, "method": "HSE06", "net_spin_μB": 1, "structure": "One C lies 0.44 Å inwards and 0.07 Å sideways from a site of S, with 1 F at 1.34 Å and 3 W at 2.08, 2.15 and 2.18 Å. One F lies 0.91 Å outwards and 0.05 Å sideways from a site of S, with 1 C at 1.34 Å.", "largest_moments_μB": ["W 0.19", "W 0.15", "W 0.10", "C 0.09", "W 0.07"], "Bader_charges_e": ["C -0.27", "F -0.69"], "one_electron_levels_in_the_gap_eV": {"HSE06": ["0.51: down, empty, 60% on W, 27% on S, 10% on C"], "r²SCAN+rVV10 with spin–orbit coupling": []}, "nearest_atoms": ["C 0.00 -0.01 1.07", "F 0.00 0.01 2.41", "W 0.02 -1.75 -0.08", "W -1.52 0.99 -0.08", "W 1.56 0.98 -0.09", "S 0.02 0.05 -1.68", "S -1.54 -2.64 1.52", "S 3.11 0.06 1.50", "S -3.08 0.06 1.50", "S 1.57 -2.64 1.52", "S 1.56 2.75 1.51", "S -1.53 2.75 1.52"]}, {"charge": -1, "method": "HSE06", "net_spin_μB": 0, "structure": "One C lies 0.44 Å inwards from a site of S, with 1 F at 1.36 Å and 3 W at 2.13 Å. One F lies 0.92 Å outwards from a site of S, with 1 C at 1.36 Å.", "Bader_charges_e": ["C -0.31", "F -0.70"], "one_electron_levels_in_the_gap_eV": {"HSE06": [], "r²SCAN+rVV10 with spin–orbit coupling": []}, "charge_correction_eV": 0.81, "nearest_atoms": ["C 0.00 0.00 1.06", "F 0.00 0.00 2.42", "W -1.54 0.89 -0.10", "W 0.00 -1.79 -0.10", "W 1.55 0.89 -0.10", "S 0.00 0.00 -1.70", "S -1.55 2.68 1.50", "S -3.09 0.00 1.50", "S 1.55 -2.68 1.50", "S 3.10 0.00 1.50", "S 1.55 2.68 1.50", "S -1.54 -2.68 1.50"]}], "lowest_neutral_shapes_of_the_search": [{"method": "r²SCAN+rVV10, roughly, in the small cell", "above_the_lowest_eV": 0.0, "net_spin_μB": 1, "structure": "One C lies 0.45 Å inwards and 0.06 Å sideways from a site of S, with 1 F at 1.36 Å and 3 W at 2.11, 2.13 and 2.20 Å. One F lies 0.91 Å outwards and 0.05 Å sideways from a site of S, with 1 C at 1.36 Å."}, {"method": "r²SCAN+rVV10, roughly, in the small cell", "above_the_lowest_eV": 2.48, "net_spin_μB": 1, "structure": "One C lies 0.55 Å inwards from a site of S, with 3 W at 2.04 (×2) and 2.06 Å. One F lies 1.46 Å beyond the sheet's outer plane of atoms, in line with a site of S along the normal, with 1 S at 1.63 Å."}], "run_times": ["r²SCAN+rVV10 single point in our DFT code (48 atoms): 13 s on 4 vCPUs (AMD EPYC).", "r²SCAN+rVV10 rough relaxations of the search, up to eight in turn, in our DFT code, 14 runs (49 atoms): 34 to 1,565 s each on 4 vCPUs (AMD EPYC 9755).", "relaxations with a learned potential, and not DFT (49 atoms): 3 s on one shared H100.", "relaxations with the learned potential PET-MAD, and not DFT (49 atoms): 150 s on 16 vCPUs (Intel Xeon).", "r²SCAN+rVV10 single point in our DFT code, 5 runs (108 to 109 atoms): 25 to 141 s each on 16 vCPUs (AMD EPYC, AMD EPYC 9755, Intel Xeon 6975P-C).", "r²SCAN+rVV10 relaxation in our DFT code, 6 runs (109 atoms): 83 to 305 s each on 16 vCPUs (AMD EPYC 9755, Intel Xeon 6975P-C).", "HSE06 single point in our DFT code (108 atoms): 15 s on one H200.", "HSE06 relaxation in our DFT code, 3 runs (109 atoms): 12 to 24 s each on one H100.", "HSE06 search for a lower electronic state in our DFT code, 3 runs (109 atoms): 42 to 85 s each on one H100.", "r²SCAN+rVV10 search for a lower electronic state in our DFT code, 3 runs (109 atoms): 413 to 745 s each on 16 vCPUs (AMD EPYC 9755, Intel Xeon 6975P-C).", "screened hybrid single point in our DFT code (108 atoms): 26 s on one H100.", "screened hybrid single point with a search for a lower electronic state in our DFT code, 3 runs (109 atoms): 45 to 111 s each on one H100.", "rev-vdW-DF2 single point in our DFT code (108 atoms): 22 s on 16 vCPUs (AMD EPYC).", "rev-vdW-DF2 relaxation with a search for a lower electronic state in our DFT code, 3 runs (109 atoms): 92 to 331 s each on 16 vCPUs (AMD EPYC 9755, Intel Xeon 6975P-C).", "r²SCAN+rVV10 spin–orbit single point in our DFT code (108 atoms): 12 s on one H200.", "r²SCAN+rVV10 spin–orbit single point with a search for a lower electronic state in our DFT code, 3 runs (109 atoms): 19 to 37 s each on one H100."]}